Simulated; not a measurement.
{"film": "amorphous In–Ga oxide (In:Ga = 1:2)", "defect": "one H in an oxygen vacancy", "series": "Single H atoms in oxygen vacancies in amorphous In–Ga oxide (In:Ga = 1:2), from site to site", "method": "Plane-wave PAW DFT in our DFT code, at the one k-point (¼, ¼, ¼) and at the film's own fixed lattice. r²SCAN found the structures, with the middle of a smooth cutoff at 330 eV in the searches and then at 540 eV. HSE06, DD-PBE0 and HISS are single points at those structures, at 510 eV. DD-PBE0 has 1/ε∞ = 0.284 of exact exchange, by the film's calculated ε∞, and HISS is a double range-separated hybrid. An even number of electrons was relaxed without spin, and then tested for a lower magnetic state in r²SCAN, but in the hybrids only at saddles with a narrow gap. \"HSE06, relaxed\" is no single point, but has each structure converged again in HSE06. At each charge DFT relaxed starting structures about the site, and for a full shell that stayed there a learned potential proposed more. The lowest form at the site was taken, which needn't be the lowest in the cell. Where hops were searched, it then settled, step by step, into any lower minimum that it reaches with its electrons kept, either over less than 0.2 eV or, if that minimum is no hop away, by a way no higher than its lowest hop. Values are for the settled form unless they say otherwise. Only forms with the H on metal were searched, and a hydroxyl beside trapped electrons may lie lower. Further electrons count as the defect's if a metal within 4.2 Å of the H has a good share of them, so their trap may be a new bond beside it. Some starts at −1 moved metals or an O by 1 to 3 Å to make room for one, and how fast such a form arises is unknown. The learned potential followed up only the first round of those starts, and only where that gave a new or lower form. A formation energy has the Fermi level at the conduction edge, counts O from ½O₂ and H from ½H₂ at rest, and has Kumagai and Oba's correction for a charge's images. A level (q/q′) is the Fermi level at which those charges tie. Levels are counted from the same method's conduction edge in the perfect cell, with its atoms at rest, so a negative one is in the gap and a positive one in the band. That edge is at Γ, from a 2×2×2 mesh. Electrons that spread over more than a quarter of the atoms are the band's, and give no value. Atoms' shares and charges, lengths and harmonic wavenumbers are r²SCAN's. A free energy adds the ideal gas and three modes for each atom that comes or goes, and no other change in the film's vibrations or edges. To see whether the glass itself had relaxed, each full shell's form was undone, with any missing O put back in the best of up to 25 holes. A form one hop away wasn't, and may include such a gain. It's the end of one of the lowest few hops, and others may end lower. In, Ga and Zn count as bonded to O within 2.65, 2.35 and 2.5 Å, and to H within 2.45, 2.2 and 2.25. A bond to O is broken or made if it passes that by 0.15 Å on both sides. Coordinates are in Å from the O, the vacant site, the H or the middle of two H.", "film's_making": "The film is modelled by 8 cubic, periodic and stoichiometric cells of 180 atoms, with no surface and no hydrogen of their own. A learned potential cooled each from a melt, at 10 K/ps from 1,900 to 700 K, at no pressure. r²SCAN relaxed the cells to zero pressure, though a cube keeps a shear stress of about 1 GPa, and aged them: it put a vacancy (neutral, and +2) or a proton at each O, or a hydride beside each metal atom, relaxed, undid that and relaxed again, and kept any form that was over 0.04 eV lower with no O–O or metal–metal bond. A wider search can still find lower ones. A sputtered or ALD film isn't made so, and its structure may differ.", "known_errors": "At 34 sites r²SCAN's search was repeated with twice the effort and another seed. Of their 60 forms, 49 kept their energy within 0.05 eV. Seven came out lower, by up to 0.4 eV (about 30% of r²SCAN's gap), and four higher, by up to 0.75. Forms in five compositions were relaxed again in cells eight times as large, in r²SCAN at the lower cutoff and with no new search. Some bare vacancies then gave their electrons to the band, and fell by 0.4 to 1.5 eV (30% of r²SCAN's gap or more), so the small cell can hold forms that a film wouldn't. They were all three neutral ones whose filled level lay within 0.3 eV of the conduction edge, three of 13 from there to 0.7, and seven of nine at +1 within 0.6, but none of 13 deeper forms. With electrons kept at the defect, 39 levels moved by 0.05 eV (root mean square; 4% of that gap), and 81 formation energies by 0.06, but 20 others, in which more than five atoms move over 0.5 Å, by 0.18 (15%). At the same structures, 16 r²SCAN levels differed in VASP by 0.04 eV, and 40 formation energies by 0.07 (root mean squares; 3 and 5% of the gap). From each method's conduction edge, 29 levels lay on average 0.57 eV higher in r²SCAN than in the RPA with G₀W₀'s edge, and 0.40 higher in HSE06 (19 and 14% of G₀W₀'s gap). DD-PBE0's and HISS's differed from the RPA's by 2 and 5% of it (root mean squares), though their gaps are 17% wider. Those tests were made before starts that rearrange the film were added at −1. With about twice the starts, that form's energy then stayed within 0.05 eV at 11 of 16 sites, fell at two, by up to 0.7 eV (about half of r²SCAN's gap), and rose at three, by up to 0.5. In cells eight times as large, 20 forms with two electrons trapped beside one H were relaxed again too. Five of the nine whose filled level lay over r²SCAN's conduction edge or within 0.3 eV of it gave them to the band, but none of 11 deeper ones. With their electrons kept, their levels moved by 0.05 eV (root mean square; 3% of r²SCAN's gap). ", "lab_check": "We found no measured thermodynamic level or formation energy of this defect in an amorphous film, so those and their trends with composition are unchecked. In crystalline ZnO, r²SCAN makes H on an O site a shallow donor, as is observed. Five of hydrogen's harmonic wavenumbers in crystalline ZnO and In₂O₃ were 5.3% from measured ones in r²SCAN (root mean square, with the stretches' anharmonicity taken out), which just misses our bar of 5%. This defect's two were 8% low and 5% high. HSE06's gap of amorphous InGaZnO₄ is 21% under measured ones, and DD-PBE0's and HISS's are 8 to 9% over.", "cell": {"atoms": "In24 Ga48 O108", "side_Å": 13.04, "film's_density_g/cm³": 5.82}, "site": "cell 5, site 87 (In2Ga2), an O that was chosen at random, apart from its cell's others", "that_O_in_the_perfect_film": {"its_metals_(and_how_many_O_each_has)": "Ga at 1.85 Å (4 O), In at 2.12 Å (5 O), In at 2.19 Å (6 O), Ga at 2.21 Å (5 O)", "Bader_charge_e": -1.31, "electron's_potential_energy_over_the_mean_at_O_eV": -0.64, "atoms_within_3.5_Å_xyz": "O 0.00 0.00 0.00; Ga -1.31 1.03 0.81; In -0.47 -1.30 -1.62; In 1.56 -1.03 1.15; Ga 1.59 0.93 -1.22; O 0.28 0.38 -2.60; O 2.66 0.62 0.29; O 1.88 -1.89 -0.79; O -0.30 1.90 2.07; O -2.91 0.07 0.67; O -2.19 2.39 -0.07; O 0.23 -2.65 1.91; O 1.01 -0.32 3.16; O -2.42 -1.94 -1.27; O 1.30 2.72 -1.57"}, "cell's_gap_eV": {"r²SCAN": 1.83, "HSE06": 2.89, "DD-PBE0": 3.92, "HISS": 3.87, "HSE06, relaxed": 2.94}, "calculated_static_permittivity_in_the_correction": 12.8, "charges": [{"charge": "+1", "starting_structures": "28", "hydrogen_is": "H on metal", "hydrogen": [{"nearest_O_Å": 2.678, "its_metals": "Ga at 1.63 Å (3 O), In at 2.22 Å (4 O), In at 2.31 Å (5 O)", "Bader_charge_e": -0.5}], "from_the_chosen_site_Å": 0.61, "film's_change": {"furthest_move": "O by 0.56 Å", "move_over_0.5_Å": "1 O", "bonds_broken": "1 In–O", "bonds_made": "1 Ga–O"}, "atoms_within_3.5_Å_xyz": "H 0.00 0.00 0.00; Ga -0.97 1.19 0.56; In 0.00 -1.10 -1.94; In 1.98 -0.82 0.87; O 1.89 -1.57 -1.06; O 0.15 2.11 1.70; O -2.73 0.60 0.44; O -1.98 -1.45 -1.51; O 0.79 0.66 -2.72; O -1.45 2.52 -0.60; O 0.65 -2.43 1.60; O 2.89 0.93 0.00; O -1.37 -0.04 2.76; Ga 2.26 1.30 -1.67; O 1.44 -0.10 2.83; Ga -3.02 -1.15 -0.01; Ga 0.11 1.14 3.30", "H's_wavenumbers_cm⁻¹": [1654, 817, 635], "formation_energy_eV": {"r²SCAN": 3.88, "HSE06": 4.03, "DD-PBE0": 4.54, "HISS": 4.88}, "of_which_the_images'_correction_in_r²SCAN_eV": 0.11, "a_lower_form_one_hop_away": {"hop": "from H on metal to a hydroxyl", "barrier_in_r²SCAN_eV": 1.43, "formation_energy_eV": {"r²SCAN": 3.75, "HSE06": 3.71, "DD-PBE0": 4.22, "HISS": 4.51, "HSE06, relaxed": 3.75}}, "to_add_for_a_free_energy_eV": {"for its O, against 0.2 bar of O₂": {"100 °C": -0.4}, "for its H, against 0.05 bar of H₂": {"100 °C": 0.31, "250 °C": 0.43}, "note": "Those two gases can't be in equilibrium together. In H₂, water sets a far lower potential for O, which wasn't calculated."}}, {"charge": "0", "starting_structures": "7, of which 6 gave electrons to the conduction band", "hydrogen_is": "H on metal", "hydrogen": [{"nearest_O_Å": 2.636, "its_metals": "In at 1.84 Å (4 O), In at 2.05 Å (5 O), Ga at 2.19 Å (3 O)", "Bader_charge_e": -0.46}], "trapped_electrons": {"of_the_highest_filled_level": "Ga with 3 O has 36% (and gains 0.61 e)"}, "from_the_chosen_site_Å": 0.85, "film's_change": {"furthest_move": "Ga by 0.38 Å"}, "trapped_electrons'_Kohn–Sham_level_eV": {"r²SCAN": 0.16, "HSE06": -0.35, "DD-PBE0": -1.28, "HISS": -0.96, "HSE06, relaxed": -0.55}, "formation_energy_eV": {"r²SCAN": 5.33, "HSE06": 5.19, "DD-PBE0": 5.24, "HISS": 5.54, "HSE06, relaxed": 5.2}}, {"charge": "−1", "starting_structures": "74, of which 35 gave electrons to the conduction band, 4 trapped their charge elsewhere in the film and 5 went to another place or bonding", "hydrogen_is": "H on metal", "hydrogen": [{"nearest_O_Å": 2.22, "its_metals": "Ga at 1.52 Å (3 O)", "Bader_charge_e": -0.39}], "trapped_electrons": {"of_the_highest_filled_level": "In with 3 O has 23% (and gains 0.73 e), In with 5 O has 14% (and gains 0.40 e)", "closest_of_those_metals": "In–In at 2.83 Å, against 3.44 in the perfect film"}, "from_the_chosen_site_Å": 1.42, "film's_change": {"furthest_move": "O by 0.58 Å", "move_over_0.5_Å": "2 O"}, "atoms_within_3.5_Å_xyz": "H 0.00 0.00 0.00; Ga -0.96 0.11 1.17; O 0.82 -0.95 -1.83; Ga 2.21 -0.19 -0.76; O 1.83 1.58 -1.03; In -0.01 -2.58 -0.58; O -0.03 0.67 2.66; O -2.24 1.43 0.74; O -0.86 2.08 -1.71; O -2.44 -1.09 1.21; O 2.89 -0.61 0.87; O 0.16 3.01 0.88; Ga -1.40 3.04 -0.26; Ga 0.86 1.88 -2.65; In 1.78 -2.39 1.60; O -3.01 -0.40 -1.59; Ga -3.43 0.14 0.13", "H's_wavenumbers_cm⁻¹": [2141, 645, 560], "trapped_electrons'_Kohn–Sham_level_eV": {"r²SCAN": -0.39, "HSE06": -1.0, "DD-PBE0": -1.91, "HISS": -1.53, "HSE06, relaxed": -1.07}, "formation_energy_eV": {"r²SCAN": 5.03, "HSE06": 4.58, "DD-PBE0": 4.2, "HISS": 4.55, "HSE06, relaxed": 4.55}, "of_which_the_images'_correction_in_r²SCAN_eV": 0.1, "to_add_for_a_free_energy_eV": {"for its O, against 0.2 bar of O₂": {"100 °C": -0.4}, "for its H, against 0.05 bar of H₂": {"100 °C": 0.32}, "note": "Those two gases can't be in equilibrium together. In H₂, water sets a far lower potential for O, which wasn't calculated."}}], "level_(+1/−1)_from_the_conduction_edge_eV": {"r²SCAN": 0.57, "HSE06": 0.27, "DD-PBE0": -0.17, "HISS": -0.16}, "that_level_with_the_lower_forms_one_hop_away_eV": {"r²SCAN": 0.64, "HSE06": 0.44, "DD-PBE0": -0.01, "HISS": 0.02, "HSE06, relaxed": 0.4}, "stable_charge_at_the_conduction_edge,_before_any_hop": {"r²SCAN": "+1", "HSE06": "+1", "DD-PBE0": "−1", "HISS": "−1"}, "those_methods_agree_on_it": false, "formation_energy_of_this_site's_vacancy_with_no_H,_before_any_settling_elsewhere,_by_charge_eV": {"+2": {"r²SCAN": 4.32, "HSE06": 4.61, "DD-PBE0": 5.57, "HISS": 5.85, "HSE06, relaxed": 4.69}, "0": {"r²SCAN": 3.95, "HSE06": 3.76, "DD-PBE0": 3.85, "HISS": 4.24, "HSE06, relaxed": 3.76}}, "energy_of_filling_it_from_H₂,_for_each_H,_with_electrons_at_the_conduction_edge_eV": {"from charge 0 to +1": {"r²SCAN": -0.07, "HSE06": 0.27, "DD-PBE0": 0.7, "HISS": 0.64}, "from charge +2 to +1": {"r²SCAN": -0.44, "HSE06": -0.58, "DD-PBE0": -1.03, "HISS": -0.97}}, "notes": ["At charge +1, relaxing in HSE06 led to another structure, with a move of 0.5 Å, so that has no value.", "At charge 0, in r²SCAN, HSE06 and relaxed HSE06, the highest filled level lies over the conduction edge or within 0.6 eV of it, so in a larger cell the band may take its electrons.", "In HISS, the other charge is the stable one after that hop."], "note_on_the_runs": "A run of rough relaxations has up to four, with the time of all and the steps of the longest.", "run_times": ["rough r²SCAN relaxations of a search, in our DFT code, 38 runs (180 atoms): 89 to 2,004 s each on 4 vCPUs (AMD EPYC, Intel Xeon).", "relaxations with a learned potential, and not DFT, 2 runs (180 atoms): 6 to 9 s each on one shared H100.", "r²SCAN relaxation and single point, in our DFT code, 4 runs (180 atoms): 252 to 613 s each on 8 vCPUs (AMD EPYC, Intel Xeon).", "single points in HSE06, DD-PBE0, HISS, with the search for lower states, in our DFT code, 4 runs (180 atoms): 42 to 107 s each on one H100.", "HSE06 relaxation and single point, in our DFT code, 4 runs (180 atoms): 23 to 50 s each on one H100.", "r²SCAN force constants by finite differences, in our DFT code, 3 runs (180 atoms): 272 to 564 s each on 8 vCPUs (AMD EPYC, Intel Xeon).", "the molecule O₂ in each method, in our DFT code (2 atoms): 44 s on one H200.", "the molecule H₂ in each method, in our DFT code (2 atoms): 43 s on one H200.", "single points in r²SCAN, HSE06, DD-PBE0, HISS, with the search for lower states, in our DFT code (180 atoms): 138 s on one H100.", "single points in HSE06, with the search for lower states, in our DFT code (180 atoms): 41 s on one H100."]}